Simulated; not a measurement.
{"formula": "Li2GeO3", "space_group": "Cmc2_1", "property": "point defect", "of": {"defect": "Li on Ge's site"}, "method": {"name": "HSE06 supercell at one k-point, with the atoms held where r²SCAN left them after a search in PBEsol, and corrected for its size", "program": "VASP 6.6.1, with our DFT code for the band gap and the permittivities, and pydefect 0.10.1 for the correction"}, "notes": ["Charges from +3 to −3 were calculated, in a supercell of 72 atoms whose images lie 9.6 Å apart. There, at one mean-value k-point, away from Γ, VASP relaxed 29 defect structures with PBEsol, and then, with r²SCAN, the best at each charge that the defect held. A relaxation stops, often at its first step in the second functional, once it is predicted to gain under 4 meV more in the first or 8 meV in the second, and that gain is counted. One that runs out of steps may have up to 50 meV left. The size correction (after Kumagai and Oba) uses a static permittivity of 5.8 to 7.5 by axis.", "This Li has no valence electron left to give once the defect's charge is −3, so at −1 the further holes are on the host's atoms. Only the nearest neighbours are listed, so longer bonds may be left out.", "The remaining notes are on the crystal's structure and ground state.", "The gap in r²SCAN is typically 20 to 30% too narrow, by our tests."], "caution": "Some of these results are doubtful; see the notes after them.", "structure": {"cell": {"a": 9.583, "b": 5.449, "c": 4.852}, "sites": [["Li", "8b", 0.1755, 0.158, 0], ["Ge", "4a", 0, 0.3209, 0.4912], ["O", "4a", 0, 0.3655, 0.8621], ["O", "8b", 0.1532, 0.1813, 0.3974]], "relaxed_in": "r²SCAN", "starting_structure": "a measured one from the Crystallography Open Database"}, "values": {"host_band_gap_eV": 5.67, "stable_charges": [0, -1, -2, -3], "transition_levels": [{"charges": "0/-1", "above_valence_band_eV": 3.09, "below_conduction_band_eV": 2.58}, {"charges": "-1/-2", "above_valence_band_eV": 4.45, "below_conduction_band_eV": 1.22}, {"charges": "-2/-3", "above_valence_band_eV": 4.86, "below_conduction_band_eV": 0.81}]}, "ground_state": {"method": "r²SCAN", "program": "our DFT code", "energy_above_hull_meV_per_atom": 5, "magnetic_order": "none"}, "notes_on_the_results": {"notes": ["VASP then ran HSE06 on five of the defect's structures and on the perfect cell, with the atoms held. Those are the states that were stable in r²SCAN or might become so, and the hybrid hasn't tested any other charge. The valence-band top is the perfect cell's highest level, moved by r²SCAN's step from its k-point to the true top, and the gap of 5.7 eV is HSE06's by our DFT code.", "As the Fermi level rises through the gap, the defect's charge goes from 0 to −1, then −2, then −3. (0/−1) lies 3.09 eV above the valence-band top and 2.58 eV below the conduction-band bottom. (−1/−2) lies 4.45 eV above the valence-band top and 1.22 eV below the conduction-band bottom. (−2/−3) lies 4.86 eV above the valence-band top and 0.81 eV below the conduction-band bottom. No positive state was found to be stable in the gap (though the crossing (+1/0) lies only 0.17 eV inside the valence band).", "Counting from the valence-band top, the study from r²SCAN's energies, in the same gap, has (+1/0) at 0.50 eV; (0/−1) at 2.99 eV; (−1/−2) at 4.09 eV; (−2/−3) at 4.97 eV.", "At a charge of −3, it has 4 O at 1.83 to 2.06 Å, where Ge had 4 O at 1.72 to 1.82 Å. At a charge of −2, with one unpaired electron and 92% of the atoms' spin on two O, it has 4 O at 1.85 to 1.91 Å, where Ge had 4 O at 1.72 to 1.82 Å. At a charge of −1, it has 4 O at 1.81 to 1.86 Å, where Ge had 4 O at 1.72 to 1.82 Å, and lies 0.3 Å off the site, and one O atom has moved 1.0 Å off its site, and two O have formed a bond of 1.52 Å. At a charge of 0, with one unpaired electron and 96% of the atoms' spin on two O, it has 4 O at 1.78 to 1.89 Å, where Ge had 4 O at 1.72 to 1.82 Å, and lies 0.4 Å off the site, and 2 O atoms have moved 0.9 Å off their sites, and two O have formed a bond of 1.36 Å.", "At a charge of +1, HSE06 leaves a force of 2.8 eV/Å, net of any in the perfect cell, on an atom of a localised state that misses being stable by 0.17 eV, so that state might gain up to some tenths of an eV by relaxing.", "HSE06 often makes so wide a gap too narrow, by a few tenths of an eV or, in the widest, by over 2 eV, so levels may lie further from one edge or both than is given, and one just inside the true gap may be missed.", "The remaining notes are on the crystal's structure and ground state.", "The crystal lies 5 meV per atom above another structure of this formula, one built by analogy with a form of Li₂SnO₃, in space group C2/c."], "on_the_method": {"known_error": "This sort of defect wasn't checked systematically, but donors' levels deeper than 0.1 eV were 0.3 eV from measured ones on average, and anion vacancies' 0.5 eV."}}, "run_times": {"this_property": ["Our DFT code, r²SCAN single point (12 atoms, 96 k-points): 5 s on 4 vCPUs (Intel Xeon 6975P-C).", "Our DFT code, HSE06 single point with band energies (12 atoms, 48 k-points, bands at 3 k-points): 31 s on 16 vCPUs (AMD EPYC).", "Our DFT code, r²SCAN single point with band energies (12 atoms, 162 k-points, bands at 4 k-points): 13 s on 4 vCPUs (AMD EPYC).", "Our DFT code, r²SCAN DFPT Γ-point phonons, permittivity and Born charges with their ground state (12 atoms, 96 k-points, further k-points of its own for the field's response): 35 s on 4 vCPUs (AMD EPYC 9R45).", "pydefect, finite-size charge corrections, 35 runs: 2 to 6 s each on 4 vCPUs, summing to 95 s.", "Its runs, timed or not, include those on the perfect crystal, and the semilocal search for the defect's structures."]}}